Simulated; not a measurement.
{"what": "The least recoil energy that knocks Ga(NH₂) off a surface, as in sputtering and in the ion step of plasma atomic layer etching", "surface": "GaN(0001), with NH₂ on three in four of the top Ga atoms and NH₃ on the rest", "kick": "It's given to the group Ga(NH₂), led by its Ga, along the outward normal. All its atoms get the same velocity, whereas a real collision usually hits one. Of a recoil of the Ga alone, only 81% would be the motion of the group as a whole, so its threshold could be quite different.", "series": "Other records change the material, its ending, the modifier, its coverage, the kicked atoms or the angle.", "method": "Born–Oppenheimer molecular dynamics in plane-wave PAW DFT, with r²SCAN in VASP, a cutoff of 400 eV and no dipole correction. It has Γ alone, Gaussian smearing of 0.08 eV, whose free energy it follows, and the PAW files Ga_d, H and N.", "search": "The kicked atoms are given one common velocity, and the rest start still, at 0 K. Velocity Verlet moves them on VASP's forces, with no thermostat and a time step that keeps each move under about 0.1 Å. As bonds stretch, the electrons are solved again from spin-polarised starts, and a lower state is taken. A trial near the threshold then goes back to about where that state became the lower. The energy that it still gains is added to the outward motion of the kicked atoms and their ligands. A trial ends once the leading atom has turned back, or has come clear, with whatever it carries, by 2.5 Å more than the covalent radii's sum and at least 4 Å, or by 0.8 Å less once it's over the whole slab and pulled by under 0.2 eV/Å. One that does neither in 1.6 ps or 700 steps, or that nears the slab's next image, counts as not leaving. One that is clear counts as leaving if it has energy to spare. That is its kinetic energy along the normal, less the binding that remains and the numerical drift of the total energy, of which a hot molecule, or one with atoms that weren't kicked, is charged only its rise's share. The binding comes from the slab and the fragment calculated apart, each neutral and as it stands. Kicks are tried until one that takes it off and one that doesn't lie within 6%. That assumes that a stronger kick never does less, which can fail where the atom runs into others or can take them with it. Where that seemed likely, a weaker kick was tried too.", "limits": "This is one site and one direction, and counts only the first flight. What leaves is taken to be neutral, and the electrons stay in their lowest state that was found. Their total spin is free to change, which a real flight may be too quick for, and would then cost more. There are no vibrations, which would spread the threshold, and no spin–orbit coupling, which would lower it for a heavy open-shell atom. It isn't the ion energy at which sputtering begins, since an ion passes on only part of its energy, and that has to be turned outwards.", "check_against_measurements": "Three thresholds in r²SCAN were checked against electron-beam damage. A threshold's largest part is the energy to free an atom, which was checked by 24 elements' cohesive energies, without zero-point or spin–orbit terms. In r²SCAN those are a mean of 0.36 eV (6%) off, and the differences between elements 0.51 eV (25%), of which 94% have the right sign. The three thresholds meet the marks that were set beforehand, and those differences miss theirs, of 20%. Neither check has a surface of this sort, so it's unchecked.", "slab": "Ga₄₈H₃₆N₆₀, over 105 Å². The slab was cut from the bulk crystal, with 4 bilayers, and H on three in four of the back's N atoms, which fills its bands. The lowest 2 bilayers and those H are held. The best arrangements from annealing with the learned potential PET-MAD-S were at most 0.01 eV lower in DFT. The slab is undoped, so the field of the crystal's spontaneous polarisation isn't screened by carriers. Its lattice is r²SCAN+rVV10's, from our DFT code. Its free atoms were relaxed in r²SCAN in VASP, to a largest force of 0.02 eV/Å.", "threshold_in_r²SCAN": {"eV": 10.2, "between_eV": [9.924, 10.47], "found": "as the middle of those two kicks, to within 2.7%", "the_Ga_leaves_just_above_it_as": "Ga(NH₂)", "ratio_to_the_frozen_removal_energy": 1.4}, "the_kicked_atoms": {"about": "In r²SCAN, before the kick. Bonds are judged by distance, up to 1.25 times the covalent radii's sum, but none is counted between a compound's cations, and only one for an H on a non-metal. Bader's charges scatter by about 0.1 e between like atoms.", "kicked_mass_Da": 85.7, "depth_of_the_Ga_under_the_highest_atom_Å": 2.43, "bonds_to_the_rest_Å": {"Ga–N": [1.94, 1.95, 1.96]}, "bonds_within_the_group_Å": {"Ga–N": [1.92], "N–H": [1.02, 1.02]}, "Bader_charges_e": {"the_kicked_Ga": 1.62, "the_whole_group": 1.04, "mean_of_the_atoms_that_hold_it": {"N": -1.6}}, "the_slab's_gap_on_these_k_points_eV": 2.69}, "frozen_removal_energy": {"about": "The energy to take the kicked atoms far away with every atom frozen, theirs and the slab's, as single points on the r²SCAN structure. The slab and the free atoms are each neutral, and each the lowest that a few starting spins led to. The other methods start from r²SCAN's electronic states, and only rVV10 has long-range dispersion. Nothing relaxes, so it's more than a desorption energy.", "eV": {"r²SCAN": 7.26, "r²SCAN+rVV10": 7.72, "PBEsol": 7.35, "RPBE": 5.45, "HSE06": 7.32}, "the_methods": "agree that it costs energy", "spread_eV": 2.27, "spread_%_of_r²SCAN's": 31.2, "moments_in_r²SCAN_μB": {"free Ga(NH₂)": 0, "the slab that is left": 2.0}}, "trials_in_r²SCAN": [{"kick_eV": 9.924, "outcome": "Ga(NH₂) hadn't come clear when the time ran out, though any bonds to the slab were stretched far or broken", "after_fs": 1030, "steps_calculated": 701, "highest_rise_of_the_group's_centre_Å": 6.64, "gained_by_changes_of_spin_state_eV": 0.06, "drift_of_the_total_energy_%_of_the_kick": 12.6}, {"kick_eV": 10.47, "outcome": "Ga(NH₂) leaves", "after_fs": 462, "steps_calculated": 310, "highest_rise_of_the_group's_centre_Å": 5.87, "binding_that_remains_eV": 0.1, "spare_eV": 0.08, "gained_by_changes_of_spin_state_eV": 0.06, "drift_of_the_total_energy_%_of_the_kick": 5.3}], "the_slowest_flight_that_left": {"about": "In r²SCAN, after the kick of 10.47 eV. The rise, the kinetic energy and the pull are along the normal, for the centre of mass of the kicked atoms with any ligands that hung on them, less any that have broken away. Their moment is that within the PAW spheres, which hold only part of it.", "columns": ["fs", "rise_Å", "kinetic_energy_eV", "the_cell's_potential_energy_eV", "pull_back_eV_per_Å", "moment_μB"], "rows": [[11.8, 0.56, 8.9, 1.46, 5.08, 0.0], [23.8, 1.05, 6.01, 4.01, 6.38, 0.0], [38.8, 1.52, 3.03, 7.0, 6.01, 0.0], [65.8, 2.02, 0.79, 8.19, 1.39, 0.34], [106.3, 2.51, 0.58, 8.26, 0.27, 0.02], [149.8, 3.0, 0.54, 8.49, 0.21, 0.0], [197.8, 3.51, 0.47, 7.94, 0.1, 0.0], [248.8, 4.01, 0.39, 8.33, 0.26, 0.0], [304.3, 4.51, 0.32, 8.42, -0.04, 0.0], [361.3, 5.01, 0.35, 8.4, -0.02, 0.0], [418.3, 5.5, 0.32, 8.32, 0.05, 0.0]], "hardest_pull_eV_per_Å": 6.45, "at_a_rise_of_Å": 1.16, "as_Ga(NH₂)_comes_clear": {"angle_from_the_normal_deg": 49, "kinetic_energy_of_its_sideways_motion_eV": 0.41, "kinetic_energy_of_its_rotation_and_vibration_eV": 0.06, "kinetic_energy_of_the_slab_eV": 1.65, "largest_move_of_an_atom_of_the_slab_Å": 0.79}}, "tests_of_the_method": {"The frozen removal energy in r²SCAN on a shifted 2×2 mesh": {"eV": 7.4, "difference_eV": 0.14, "difference_%": 1.9}}, "structure": {"about": "In Å, with atoms counted from 0.", "cell": [[11.006, 0.0, 0.0], [-5.503, 9.531, 0.0], [0.0, 0.0, 25.8]], "symbols": ["N", "N", "N", "N", "N", "N", "N", "N", "N", "N", "N", "N", "Ga", "Ga", "Ga", "Ga", "Ga", "Ga", "Ga", "Ga", "Ga", "Ga", "Ga", "Ga", "N", "N", "N", "N", "N", "N", "N", "N", "N", "N", "N", "N", "Ga", "Ga", "Ga", "Ga", "Ga", "Ga", "Ga", "Ga", "Ga", "Ga", "Ga", "Ga", "N", "N", "N", "N", "N", "N", "N", "N", "N", "N", "N", "N", "Ga", "Ga", "Ga", "Ga", "Ga", "Ga", "Ga", "Ga", "Ga", "Ga", "Ga", "Ga", "N", "N", "N", "N", "N", "N", "N", "N", "N", "N", "N", "N", "Ga", "Ga", "Ga", "Ga", "Ga", "Ga", "Ga", "Ga", "Ga", "Ga", "Ga", "Ga", "H", "H", "H", "H", "H", "H", "H", "H", "H", "N", "H", "H", "H", "N", "H", "H", "N", "H", "H", "N", "H", "H", "N", "H", "H", "N", "H", "H", "H", "N", "H", "H", "N", "H", "H", "H", "N", "H", "H", "N", "H", "H", "N", "H", "H", "N", "H", "H"], "positions": [[-0.917, 4.766, 2.954], [-0.921, 7.942, 3.02], [-3.667, 9.528, 3.02], [1.836, 3.18, 3.02], [1.836, 6.351, 3.02], [4.586, 1.588, 2.954], [4.582, 4.766, 3.02], [4.586, 7.943, 2.954], [7.339, 0.003, 3.02], [7.339, 3.174, 3.02], [-3.667, 6.357, 3.02], [10.085, 1.588, 3.02], [-1.795, 6.286, 3.603], [3.708, 0.068, 3.603], [0.917, 1.588, 3.64], [0.839, 4.766, 3.604], [0.917, 7.943, 3.64], [3.708, 3.109, 3.604], [3.708, 6.422, 3.604], [3.708, 9.463, 3.604], [6.342, 1.589, 3.604], [6.42, 4.766, 3.64], [6.342, 7.943, 3.603], [-1.795, 3.245, 3.604], [-1.834, 6.354, 5.56], [3.668, 0.0, 5.56], [0.917, 1.588, 5.56], [0.917, 4.766, 5.56], [0.917, 7.943, 5.56], [3.668, 3.177, 5.56], [3.668, 6.354, 5.56], [9.171, 0.0, 5.56], [6.42, 1.588, 5.56], [6.42, 4.766, 5.56], [-4.586, 7.943, 5.56], [-1.834, 3.177, 5.56], [-0.917, 4.766, 6.198], [-0.917, 7.943, 6.198], [1.834, 0.0, 6.198], [1.834, 3.177, 6.198], [1.834, 6.354, 6.198], [4.586, 1.588, 6.198], [4.586, 4.766, 6.198], [4.586, 7.943, 6.198], [7.337, 0.0, 6.198], [7.337, 3.177, 6.198], [-3.668, 6.354, 6.198], [-0.917, 1.588, 6.198], [-0.919, 4.768, 8.156], [-0.915, 7.941, 8.155], [1.835, 0.004, 8.155], [1.83, 3.173, 8.146], [1.833, 6.361, 8.146], [4.586, 1.587, 8.156], [4.593, 4.765, 8.146], [4.588, 7.944, 8.156], [1.83, 9.529, 8.147], [7.337, 3.183, 8.147], [7.334, 6.354, 8.155], [-0.912, 1.587, 8.147], [-1.838, 6.357, 8.81], [-1.834, 9.527, 8.81], [0.917, 1.588, 8.821], [0.924, 4.768, 8.792], [0.917, 7.944, 8.821], [3.664, 3.182, 8.793], [3.667, 6.349, 8.792], [9.166, 0.005, 8.797], [6.427, 1.593, 8.797], [6.421, 4.766, 8.821], [-4.581, 7.946, 8.81], [9.171, 3.171, 8.797], [-1.847, 6.352, 10.773], [-1.826, 9.522, 10.773], [0.916, 1.586, 10.769], [0.926, 4.769, 10.739], [0.915, 7.944, 10.77], [3.661, 3.183, 10.739], [3.667, 6.345, 10.739], [9.157, 0.005, 10.747], [6.431, 1.598, 10.747], [6.422, 4.766, 10.769], [-4.582, 7.954, 10.773], [9.174, 3.162, 10.747], [-0.911, 4.756, 11.317], [-0.909, 7.927, 11.436], [1.844, 0.015, 11.436], [1.831, 3.18, 11.419], [1.838, 6.355, 11.419], [4.59, 1.599, 11.318], [4.585, 4.761, 11.419], [4.574, 7.942, 11.317], [7.325, 0.003, 11.427], [7.346, 3.185, 11.427], [7.319, 6.355, 11.436], [10.091, 1.577, 11.426], [-0.904, 7.942, 2.0], [1.828, 0.011, 2.0], [1.828, 3.165, 2.0], [1.828, 6.365, 2.0], [4.598, 4.766, 2.0], [1.828, 9.52, 2.0], [7.331, 3.188, 2.0], [7.33, 6.342, 2.0], [-0.904, 1.588, 2.0], [-0.852, 4.659, 13.312], [-1.723, 4.185, 13.619], [0.001, 4.114, 13.567], [-0.78, 5.613, 13.684], [-0.849, 7.724, 13.346], [-1.753, 7.484, 13.742], [-0.479, 8.519, 13.863], [1.99, 0.173, 13.345], [-2.85, 9.043, 13.741], [1.118, 0.095, 13.864], [1.721, 3.2, 13.34], [1.836, 2.219, 13.622], [2.544, 3.652, 13.739], [1.909, 6.443, 13.34], [1.887, 5.505, 13.741], [1.003, 6.836, 13.621], [4.648, 1.702, 13.312], [5.494, 1.185, 13.62], [4.694, 2.714, 13.565], [3.787, 1.288, 13.688], [4.624, 4.659, 13.34], [3.821, 5.144, 13.739], [5.416, 5.25, 13.62], [4.459, 7.943, 13.312], [5.248, 7.404, 13.686], [4.484, 8.935, 13.618], [3.56, 7.477, 13.567], [7.175, 0.081, 13.349], [1.646, 8.661, 13.717], [8.039, 0.456, 13.741], [7.489, 3.281, 13.349], [6.68, 3.782, 13.714], [7.379, 2.346, 13.745], [7.111, 6.405, 13.345], [7.618, 5.693, 13.866], [-3.656, 7.312, 13.737], [10.101, 1.409, 13.349], [-0.068, 1.862, 13.714], [9.345, 1.972, 13.741]], "held_atoms": [0, 1, 2, 3, 4, 5, 6, 7, 8, 9, 10, 11, 12, 13, 14, 15, 16, 17, 18, 19, 20, 21, 22, 23, 24, 25, 26, 27, 28, 29, 30, 31, 32, 33, 34, 35, 36, 37, 38, 39, 40, 41, 42, 43, 44, 45, 46, 47, 96, 97, 98, 99, 100, 101, 102, 103, 104], "kicked_atoms": [85, 109, 110, 111], "direction_of_the_kick": [0, 0, 1], "moves_of_over_0.2_Å_by_the_end_of_the_trial_at_10.47_eV": {"N 72": [-0.13, -0.19, -0.07], "N 73": [-0.04, 0.12, -0.18], "N 76": [0.17, -0.02, -0.15], "Ga 85": [1.89, 1.56, 6.35], "H 107": [-0.03, 0.31, 0.13], "H 108": [-0.24, 0.18, -0.11], "N 109": [2.54, 3.37, 3.83], "H 110": [4.42, 3.86, 3.29], "H 111": [1.62, 3.43, 3.29], "N 112": [0.29, -0.32, -0.05], "H 113": [0.22, -0.46, -0.27], "H 114": [0.4, -0.24, 0.1], "H 116": [-0.1, 0.11, 0.32], "H 119": [-0.09, 0.19, 0.1], "H 120": [-0.02, 0.22, 0.0], "H 123": [-0.08, -0.21, 0.15], "H 124": [-0.05, -0.27, -0.14], "H 127": [-0.05, 0.06, 0.2], "N 128": [0.2, 0.04, 0.12], "H 129": [0.24, 0.03, 0.03], "H 130": [0.27, 0.06, 0.07], "H 131": [0.24, 0.09, 0.23], "N 132": [-0.19, -0.18, 0.03], "H 133": [0.23, -0.09, 0.02], "H 134": [-0.73, 0.21, 0.22], "H 136": [-0.1, -0.31, 0.2], "H 137": [0.42, 0.07, 0.16], "H 139": [-0.15, -0.26, -0.08], "H 140": [0.47, -0.27, 0.13], "H 142": [-0.39, 0.31, 0.16], "H 143": [-0.09, -0.78, 0.12]}}, "run_times": ["r²SCAN relaxation in VASP (144 atoms): 637 s on 32 vCPUs (AMD EPYC).", "single point in VASP (r²SCAN), 5 runs (140 to 144 atoms): 152 to 1,063 s each on 32 vCPUs (AMD EPYC).", "single points of a free atom or molecule in VASP, in several spin states (r²SCAN), 2 runs (4 atoms): 76 to 105 s each on 16 vCPUs (AMD EPYC, Intel Xeon).", "a leg of a r²SCAN trajectory in VASP, 27 runs (144 atoms): 2,776 to 5,773 s each on 32 vCPUs (AMD EPYC, Intel Xeon).", "single points in VASP (r²SCAN, r²SCAN+rVV10, PBEsol, RPBE), 2 runs (140 to 144 atoms): 236 to 389 s each on 32 vCPUs (AMD EPYC).", "single points of a free atom or molecule in VASP, in several spin states (r²SCAN, r²SCAN+rVV10, PBEsol, RPBE) (4 atoms): 110 s on 16 vCPUs (AMD EPYC).", "r²SCAN single point in VASP, with Bader's charges by critic2 (144 atoms): 118 s on 32 vCPUs (AMD EPYC).", "single points in VASP (r²SCAN, HSE06), 2 runs (140 to 144 atoms): 1,070 to 3,124 s each on 32 vCPUs (AMD EPYC, Intel Xeon).", "single points of a free atom or molecule in VASP, in several spin states (r²SCAN, HSE06) (4 atoms): 85 s on 16 vCPUs (Intel Xeon)."]}